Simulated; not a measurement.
{"formula": "Li3In2", "space_group": "R-3m", "property": "optical response and colour of a metal", "method": {"name": "r²SCAN", "program": "dft", "known_error": "In our tests on 21 metals, its reflectance near 633 nm missed the measured one by 4 percentage points in the median, but by 19 to 28 in copper, TiN and AuAl₂, and in an earlier test by 38 in VN."}, "notes": ["The spectrum is that of independent particles, without local fields or spin–orbit coupling. The free electrons' damping isn't calculated, but taken as 0.1 eV. The transitions between bands are smeared by 0.1 eV, and their lifetimes, which would smooth peaks and dips, are left out.", "A reflectance is a flat surface's at normal incidence, and the colour is that of its mirror reflection in daylight. They and ε are means over polarisations. The film is free-standing and has that mean ε, and the sunlight is AM1.5G. The sphere is far smaller than the wavelength, and a value for a range is a mean over photon energy.", "The lowest plasmon is taken as the first energy at which ε₁ rises through zero with an ε₂ under 2, or under 5 if that zero is sharp. The strongest peak of energy loss can lie far higher. Over 8 eV ε₁ often grazes zero, so the plasmon can be many eV wide, and another zero could have counted. Its energy hasn't been tested against measurement."], "values": {"unscreened_plasma_energy_of_free_electrons_eV": 5.47, "least_unscreened_plasma_energy_over_polarisations_eV": 4.79, "polarisation_of_plasmon_and_onset": "across c", "lowest_plasmon_eV": 11.27, "interband_onset_eV": null, "reflectance_percent": {"450 nm": 57, "550 nm": 53, "633 nm": 48, "650 nm": 48}, "permittivity_at_633_nm": {"ε1": 5.9, "ε2": 17}, "interband_ε2": {"0.5 eV": 12, "0.75 eV": 4.9, "1 eV": 3.9, "1.25 eV": 5.7, "1.5 eV": 14, "2 eV": 17, "3 eV": 20, "5 eV": 2.9}, "colour_CIELAB": {"L*": 77, "a*": -3, "b*": -4, "C*": 5}, "sunlight_absorbed_by_an_opaque_piece_percent": 44, "daylight_through_a_10_nm_film_percent": 21, "width_of_hyperbolic_range_eV": 0.0, "absorption_of_a_small_sphere_in_water_um2_per_um3": {"400 to 700 nm": 11, "700 to 1350 nm": 8.7}, "mean_interband_ε2_from_800_to_2500_nm": 7.0}, "structure": {"cell": {"a": 4.732, "c": 14.652}, "sites": [["Li", "3a", 0, 0, 0], ["Li", "6c", 0, 0, 0.4037], ["In", "6c", 0, 0, 0.2065]], "relaxed_in": "r²SCAN", "starting_structure": "a measured one from the Crystallography Open Database"}, "ground_state": {"method": "r²SCAN", "program": "dft", "energy_above_hull_meV_per_atom": 0, "magnetic_order": "none"}, "notes_on_the_results": {"notes": ["The free electrons' plasma energy is 5.47 eV (5.8 across c and 4.8 along c). The plasmon is given for light polarised across c, where the crystal conducts best. That polarisation's ε₁ first rises through zero at 1.21 eV, but with an ε₂ of 7.0 that is too damped to count as a plasmon. The lowest zero that is sharp, or has little loss, is the plasmon at 11.27 eV.", "Up to 8 eV, the mean ε₂ of the transitions between bands has a local peak of 23 at 2.4 eV. For light polarised across c, the ε₂ of the transitions between bands is already over 1 at 0.3 eV, the lowest energy that is looked at, so no onset is given. A clear window, in which it stays under 1 just above the plasmon, is looked for only where the plasmon lies under 5 eV.", "At 633 nm, by axis, ε is 2.2 + 20i across c and 13 + 11i along c. Depending on the polarisation, it reflects 52% across c and 40% along c, a contrast of 11 points by the unrounded values.", "Between 0.5 and 5 eV, a small sphere of it in water absorbs with its most prominent peak at 1.15 eV, where its cross-section for each volume is 19 μm² per μm³ and ε is −1.9 + 5.7i for the polarisation that absorbs most. By 5 eV that cross-section has risen further, to 129. The sphere's plasmon needs ε₁ near −3.5 and a small ε₂.", "From 2.35 eV to 2.99 eV, ε₁ is negative for one polarisation and positive for another. But to count as hyperbolic it has to be larger in size than ε₂ in both, and no such range is 0.05 eV wide. Within that stretch it comes nearest at 2.62 eV, where ε is −4.4 + 21i across c and 4.5 + 21i along c."]}, "run_times": {"this_property": ["r²SCAN single point with independent-particle optics (5 atoms, 675 k-points, 29 empty bands): 1.7 min on 4 vCPUs (AMD EPYC)."]}}